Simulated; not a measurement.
{"formula": "Au3BiSb", "space_group": "P-1", "property": "relaxed structure and formation energy", "method": {"name": "r²SCAN", "program": "dft", "known_error": "On compounds other than oxides and halides in our tests, it missed measured formation enthalpies by 0.06 eV per atom and volumes by 1.6% on average. Its competing phases and elements may have used any of our builds. Put on one zero, their energies agreed within 0.13 meV per atom in nine of ten, but about one magnetic run in fifty ended in another state."}, "notes": ["The values with spin–orbit coupling rest on a further run, with no atom moved. All the others leave it out. In our tests on four compounds of Pb, formation energies lay 0.12 eV per atom below measured enthalpies on average without the coupling, and 0.03 below with it.", "The hull is built from a list of measured and predicted phases of these elements, in the same method. Most of those were relaxed by a learned potential and then loosely by DFT, which in a few left the potential's cell as it was.", "In our tests the cohesive energies of 22 transition metals missed by 0.4 eV per atom on average, and a compound carries its elements' errors in proportion.", "Without spin–orbit coupling, which lowers free atoms of Tl, Pb, Bi and Po, the cohesive energy is too high.", "The states at the Fermi level are averaged over about 0.1 eV.", "A label such as Au1 counts that element's sites, in the structure's order.", "The formation energy is relative to fcc Au, rhombohedral Bi and rhombohedral Sb.", "Our list of phases has no other structure of this formula, so none was compared."], "structure": {"cell": {"a": 5.927, "b": 6.325, "c": 7.325, "alpha": 76.96, "beta": 64.43, "gamma": 66.18}, "sites": [["Au", "2i", 0.289, 0.6287, 0.2088], ["Au", "2i", 0.2983, 0.2041, 0.099], ["Au", "2i", 0.4392, 0.8193, 0.6441], ["Bi", "2i", 0.2188, 0.4293, 0.7165], ["Sb", "1a", 0, 0, 0], ["Sb", "1b", 0, 0, 0.5]], "relaxed_in": "r²SCAN", "before_relaxation": {"source": "a calculated one from the Alexandria database", "space_group": "P-1", "cell": {"a": 6.024, "b": 6.576, "c": 7.077, "alpha": 75.37, "beta": 65.04, "gamma": 66.67}, "sites": [["Au", "2i", 0.2987, 0.6234, 0.2099], ["Au", "2i", 0.3003, 0.1986, 0.0925], ["Au", "2i", 0.433, 0.8212, 0.6454], ["Bi", "2i", 0.2022, 0.4427, 0.7021], ["Sb", "1a", 0, 0, 0], ["Sb", "1b", 0, 0, 0.5]]}}, "values": {"formation_energy_eV_per_atom": 0.076, "energy_above_hull_meV_per_atom": 99, "cohesive_energy_eV_per_atom": 2.94, "band_gap_eV": 0.0, "states_at_fermi_level_per_eV_per_atom": 0.37, "unenhanced_sommerfeld_coefficient_mJ_per_K2_per_mol_of_atoms": 0.88, "density_g_per_cm3": 13.53, "volume_Å3_per_atom": 22.62, "magnetic_order": "none", "formation_energy_with_spin_orbit_eV_per_atom": 0.108, "band_gap_with_spin_orbit_eV": 0.0, "states_at_fermi_level_with_spin_orbit_per_eV_per_atom": 0.38, "dimensions_of_bonding": 3, "is_polar": false, "nearest_neighbours_Å": {"Au–Sb": 2.82, "Au–Au": 2.84, "Au–Bi": 2.87}, "neighbours": {"Au1": "2 Sb at 2.86 and 2.98 Å, 4 Au at 2.87 to 3.26 Å and 3 Bi (1 at 2.98, 1 at 3.06 and 1 at 3.54 Å)", "Au2": "4 Au (2 at 2.86, 1 at 2.91 and 1 at 2.95 Å), 2 Sb at 2.95 and 3.01 Å and 2 Bi at 2.95 and 2.98 Å", "Au3": "3 Sb (1 at 2.82, 1 at 2.94 and 1 at 3.60 Å), 3 Au (1 at 2.84, 1 at 2.86 and 1 at 2.87 Å) and 3 Bi (1 at 2.87, 1 at 3.08 and 1 at 3.62 Å)", "Bi": "8 Au (6 at 2.87 to 3.08 and 2 at 3.54 to 3.62 Å) and 2 Sb at 3.37 and 3.55 Å", "Sb1": "6 Au (2 at 2.82, 2 at 2.86 and 2 at 2.95 Å) and 2 Bi at 3.37 Å", "Sb2": "8 Au (6 at 2.94 to 3.01 and 2 at 3.60 Å) and 2 Bi at 3.55 Å"}, "shortest_distances_of_other_pairs_Å": {"Sb–Sb": 3.66, "Bi–Bi": 3.74}, "lowest_mixture_of_other_formulas": [{"formula": "AuBi", "space_group": "P6_3/mmc", "share_of_atoms": 0.4, "formation_energy_eV_per_atom": -0.012, "structure_is_from": "Alexandria"}, {"formula": "AuSb2", "space_group": "Pa-3", "share_of_atoms": 0.3, "formation_energy_eV_per_atom": -0.059, "structure_is_from": "the Materials Project"}, {"formula": "Au", "share_of_atoms": 0.3}], "energy_above_that_mixture_meV_per_atom": 99}, "notes_on_the_results": {"notes": ["DFT reaches this structure both by itself and after a learned potential has taken the relaxation's first steps. No distortion of lower symmetry was looked for, except any that an order of spins or orbitals brings, so the crystal may be unstable against one.", "No lower state came from starting with parallel or opposed spins."]}, "run_times": {"relaxation_and_ground_state": ["The learned potential PET-MAD, first guess at the structure, which DFT may not use (10 atoms): 18 s on 4 vCPUs (AMD EPYC).", "r²SCAN single point, 2 runs (10 atoms, 48 k-points, spin-polarised): 36 to 44 s each on 4 vCPUs (Intel Xeon).", "r²SCAN single point, 11 runs: from 11 s (10 atoms, 144 k-points, light settings) to 79 s (20 atoms, 72 k-points, spin-polarised, light settings) on 16 vCPUs (Intel Xeon), summing to 6.0 min.", "r²SCAN relaxation, 3 runs (10 atoms): from 13 s (80 k-points, 4 steps) to 62 s (210 k-points, 7 steps) on 16 vCPUs (Intel Xeon), summing to 2.0 min.", "r²SCAN single point with band energies (10 atoms, 210 k-points, bands at 533 k-points): 36 s on 16 vCPUs (Intel Xeon).", "r²SCAN single point with density of states (10 atoms, 100 k-points, 800-point k-mesh for the density of states): 21 s on 16 vCPUs (Intel Xeon).", "r²SCAN+SOC single point with density of states (10 atoms, 100 k-points, 800-point k-mesh for the density of states): 2.3 min on 16 vCPUs (Intel Xeon).", "Together these used 3.1 vCPU-hours."]}}